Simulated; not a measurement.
{"formula": "RbK3Pd2As2", "space_group": "Pm", "property": "band gap", "method": {"name": "HSE06, without phonons or spin–orbit coupling", "program": "dft", "known_error": "In our tests HSE06 closed several narrow gaps, of up to 0.3 eV, and an optical one of 0.75 eV. A zero can also be false where the real crystal has a lower symmetry."}, "notes": ["The remaining notes are on the crystal's structure and ground state.", "r²SCAN+rVV10 can give a metal moments that are too large, or that the real one lacks, and can choose the wrong order."], "caution": "The crystal's structure or ground state is in some doubt; see the notes after the results.", "structure": {"cell": {"a": 6.201, "b": 5.785, "c": 6.421, "beta": 104.23}, "sites": [["Rb", "1a", 0, 0, 0], ["K", "1a", 0.3505, 0, 0.6644], ["K", "1b", 0.0613, 0.5, 0.351], ["K", "1b", 0.7162, 0.5, 0.6858], ["Pd", "2c", 0.5303, 0.2516, 0.1829], ["As", "1a", 0.7791, 0, 0.4357], ["As", "1b", 0.2911, 0.5, 0.9177]], "relaxed_in": "r²SCAN+rVV10", "starting_structure": "a calculated one from the Open Quantum Materials Database"}, "values": {"band_gap_eV": 0.0, "sizes_of_the_largest_moments_within_atomic_spheres_μB": {"As": 0.16, "Pd": 0.15}}, "ground_state": {"method": "r²SCAN+rVV10", "program": "dft", "energy_above_hull_meV_per_atom": 2, "band_gap_eV": 0.0, "magnetic_order": "ferromagnetic", "kind_of_order_is_decided_in_this_method": false}, "notes_on_the_results": {"notes": ["Neither spin has a gap at the Fermi level in HSE06.", "The remaining notes are on the crystal's structure and ground state.", "The magnetic order is undecided, since a rougher run with opposed spins, which are slight within the atomic spheres, ended near or below parallel spins and wasn't followed up."]}, "run_times": {"this_property": ["HSE06 single point with band energies (8 atoms, 80 k-points, bands at 6 k-points, spin-polarised): 85 s on 16 vCPUs (Intel Xeon)."]}}